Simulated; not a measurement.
{"material": "amorphous Sn₄₇In₃₂Al₂₁ oxide", "family": "amorphous oxide semiconductors", "design": {"base": "Sn", "second": "In", "second_percent": 32, "third": "Al", "third_percent": 21, "fourth": null, "fourth_percent": 0}, "nominal_atomic_percent": {"Al": 7.68, "In": 11.7, "O": 63.44, "Sn": 17.18}, "method": "One cell of this glass, which learned potentials quenched from the melt and DFT then relaxed. One cell's values scatter about the glass's. Springs kept the hot anions from pairing. So fast a quench leaves more disorder than a real glass has, and the composition may really crystallise or unmix. VASP then calculated the cells in r²SCAN+rVV10 at one k-point, without spin. A cell counts as relaxed if no force is over 0.15 eV/Å. A learned potential proposes how the ions follow a strain or a field, and directions in which it slides are pinned. That can leave one cell's modulus a fifth too high. The moduli are Voigt's averages, an upper bound. Neighbours are counted within 1.32 times the cation's usual distance to its three nearest anions, and their means are over the cations. The mean bond length averages each kind of bond's median. The formation energy is from the elements' crystals and molecules, whose runs had their own cutoff and k-meshes, with no correction. The electrons' responses are plain r²SCAN's. ε∞ is from our DFT code, by perturbation theory on a 3×3×3 mesh, with the cells as VASP had relaxed them. The ions' part of κ is VASP's, with Born charges from a finite field at one k-point. The spectrum is VASP's, of independent electrons on a 3×3×3 mesh, with the empty bands raised by HSE06's shift. Tauc's line is fitted where α is 30,000 to 200,000 per cm, and no gap is given where it ends well below the cells' lowest transitions. The index is at 633 nm, from our DFT code's ε∞, with that spectrum's dispersion.", "check_against_measurements": {"summary": "Against measurements on dense films and bulk glasses of oxides and oxynitrides, this method's mean error, and its root-mean-square error in a change, were: density 1% low and 5% (45 cases); Young's modulus 18% low and 21% (29 cases); index 1% high and 3% (34 cases); dielectric constant κ 3% low and 37% (76 cases); Tauc gap 13% low and 23% (31 cases, and 1 with no value). Over amorphous materials of all sorts, they were 1% high and 2% for 50 bond lengths, and 1% high and 13% for 53 coordination numbers. No formation energy or thermal conductivity was compared. Those cases had ε∞ from VASP's finite field at one k-point, so the index and κ with our DFT code's ε∞ haven't been compared with measurements.", "properties": {"density": {"bar": "met", "least_change_taken_as_resolved": "12%"}, "Young's modulus": {"bar": "missed, with an error in a change of 21% (23% among films), against a bar of 11% and 64% for predicting no change", "least_change_taken_as_resolved": "26%"}, "refractive index": {"bar": "missed, with an error in a change of 4.1% among films, against a bar of 3.5% and 19% for predicting no change", "least_change_taken_as_resolved": "7%"}, "dielectric constant κ": {"bar": "missed, with an error in a change of 37% (45% among films), against a bar of 15% and 90% for predicting no change", "least_change_taken_as_resolved": "57%"}, "mean bond length": {"bar": "missed, with an error in a change of 2.7% among films, against a bar of 2% and 22% for predicting no change", "least_change_taken_as_resolved": "4%"}, "mean coordination number": {"bar": "missed, with an error in a change of 13% (15% among films), against a bar of 10% and 69% for predicting no change", "least_change_taken_as_resolved": "17%"}}}, "atoms_in_the_cell": {"Al": 8, "In": 12, "O": 66, "Sn": 18}, "density_g_per_cm3": 6.046, "youngs_modulus_gpa": 123.693, "mean_coordination": 5.5, "mean_bond_length_angstrom": 2.051, "formation_energy_ev_per_atom": -2.024, "static_dielectric_constant": 13.503, "refractive_index": 2.049, "tauc_gap_ev": 2.575, "bulk_modulus_gpa": 112.707, "shear_modulus_gpa": 46.957, "electronic_dielectric_constant": 4.017, "hse06_gap_between_levels_at_gamma_ev": 2.255, "failures": [], "structure_from_the_learned_potential": {"cubic_cell_side_angstrom": 10.979, "positions_angstrom": {"Al": [[1.696, 8.272, 7.339], [2.951, 10.078, 10.785], [5.385, 2.533, 9.265], [6.823, 3.999, 3.137], [5.127, 7.703, 10.848], [2.206, 2.922, 9.094], [10.242, 2.777, 8.017], [2.762, 6.191, 9.451]], "In": [[2.359, 2.892, 6.114], [5.771, 6.826, 3.793], [9.166, 9.066, 1.431], [5.261, 4.84, 0.41], [9.179, 6.215, 4.27], [5.938, 9.855, 2.404], [8.353, 9.643, 4.534], [8.127, 0.542, 7.783], [8.849, 5.162, 1.223], [8.522, 1.341, 1.644], [4.618, 1.667, 1.619], [2.891, 6.022, 5.866]], "O": [[1.775, 4.477, 4.65], [10.439, 7.151, 5.671], [3.78, 6.055, 3.909], [1.479, 2.485, 10.618], [4.791, 2.896, 10.858], [5.023, 7.91, 5.892], [1.941, 0.963, 6.94], [7.233, 5.251, 10.743], [6.002, 7.748, 9.287], [5.202, 3.878, 2.348], [6.849, 8.514, 3.699], [6.677, 10.003, 8.186], [7.56, 0.392, 5.575], [9.493, 9.985, 8.356], [9.618, 8.159, 3.388], [1.729, 10.631, 9.578], [5.078, 6.765, 1.592], [8.978, 3.95, 8.084], [9.593, 1.968, 3.491], [0.468, 3.232, 1.845], [3.125, 9.302, 7.33], [9.88, 1.518, 9.189], [3.474, 8.494, 0.37], [2.864, 2.451, 2.388], [1.953, 10.225, 4.522], [6.113, 4.882, 4.724], [6.66, 2.569, 6.418], [10.326, 10.338, 4.432], [6.673, 1.35, 9.18], [8.114, 10.486, 2.579], [4.173, 8.665, 3.336], [6.836, 6.051, 7.191], [9.031, 6.912, 8.785], [5.992, 4.045, 8.6], [0.398, 7.849, 8.506], [2.589, 6.776, 7.832], [4.292, 6.235, 10.233], [9.106, 7.169, 0.668], [6.904, 2.368, 3.854], [2.663, 5.217, 1.705], [4.542, 0.066, 6.218], [8.488, 10.659, 10.862], [0.987, 3.207, 7.83], [7.892, 3.353, 1.722], [4.372, 10.577, 9.772], [1.501, 6.599, 10.695], [10.358, 5.28, 2.836], [8.045, 8.434, 6.32], [0.942, 2.077, 4.744], [6.202, 8.994, 0.521], [1.309, 7.852, 2.64], [10.782, 9.049, 0.007], [2.894, 0.213, 1.144], [0.42, 9.416, 6.576], [2.47, 4.503, 9.702], [4.096, 2.793, 4.857], [3.736, 2.104, 8.504], [9.371, 4.117, 5.103], [7.561, 5.679, 2.956], [3.76, 4.456, 6.854], [2.105, 7.849, 5.5], [4.952, 0.385, 3.442], [9.793, 1.603, 6.595], [10.387, 5.015, 10.689], [10.638, 0.588, 0.998], [6.244, 0.623, 0.989]], "Sn": [[3.668, 9.375, 5.213], [7.775, 5.281, 8.849], [3.103, 7.322, 2.094], [6.497, 10.531, 10.195], [10.896, 3.575, 3.77], [1.381, 1.488, 1.369], [9.773, 8.236, 7.341], [3.407, 4.122, 3.34], [10.486, 10.776, 9.993], [10.565, 7.129, 10.255], [0.551, 0.319, 5.662], [5.755, 4.389, 6.608], [8.477, 2.269, 5.146], [5.572, 1.363, 5.058], [6.325, 8.128, 7.426], [0.497, 8.558, 4.315], [3.352, 0.112, 8.077], [1.231, 4.554, 0.407]]}}, "structure_relaxed_by_dft": {"cubic_cell_side_angstrom": 10.955, "positions_angstrom": {"Al": [[1.703, 8.272, 7.332], [2.944, 10.051, 10.76], [5.364, 2.544, 9.239], [6.803, 3.975, 3.122], [5.171, 7.652, 10.797], [2.193, 2.902, 9.087], [10.188, 2.808, 8.03], [2.747, 6.177, 9.431]], "In": [[2.353, 2.897, 6.117], [5.764, 6.786, 3.765], [9.131, 9.043, 1.413], [5.232, 4.807, 0.407], [9.145, 6.216, 4.258], [5.915, 9.808, 2.383], [8.325, 9.625, 4.518], [8.081, 0.54, 7.757], [8.83, 5.146, 1.211], [8.493, 1.341, 1.653], [4.586, 1.643, 1.622], [2.894, 6.032, 5.844]], "O": [[1.762, 4.483, 4.64], [10.412, 7.169, 5.649], [3.772, 6.046, 3.889], [1.508, 2.454, 10.628], [4.749, 2.867, 10.831], [5.001, 7.888, 5.87], [1.945, 0.966, 6.93], [7.207, 5.209, 10.742], [6.145, 7.559, 9.261], [5.183, 3.848, 2.341], [6.834, 8.475, 3.689], [6.613, 9.961, 8.188], [7.531, 0.387, 5.566], [9.447, 9.979, 8.34], [9.603, 8.145, 3.351], [1.725, 10.6, 9.554], [5.096, 6.742, 1.568], [8.912, 3.972, 8.103], [9.576, 1.964, 3.498], [0.463, 3.227, 1.851], [3.147, 9.275, 7.318], [9.873, 1.543, 9.204], [3.505, 8.472, 0.34], [2.848, 2.427, 2.414], [1.945, 10.221, 4.486], [6.082, 4.841, 4.693], [6.641, 2.563, 6.412], [10.298, 10.306, 4.444], [6.654, 1.365, 9.15], [8.08, 10.462, 2.574], [4.157, 8.647, 3.295], [6.848, 6.037, 7.1], [9.03, 6.907, 8.753], [5.952, 4.068, 8.586], [0.412, 7.84, 8.496], [2.582, 6.765, 7.812], [4.287, 6.216, 10.19], [9.07, 7.151, 0.642], [6.892, 2.345, 3.838], [2.681, 5.186, 1.693], [4.542, 0.065, 6.208], [8.471, 10.652, 10.836], [0.969, 3.202, 7.829], [7.878, 3.338, 1.721], [4.365, 10.569, 9.759], [1.512, 6.595, 10.699], [10.344, 5.287, 2.828], [8.03, 8.446, 6.315], [0.935, 2.082, 4.744], [6.214, 8.963, 0.486], [1.319, 7.826, 2.612], [10.759, 9.034, 0.003], [2.872, 0.184, 1.163], [0.438, 9.435, 6.608], [2.45, 4.491, 9.68], [4.079, 2.771, 4.856], [3.725, 2.111, 8.471], [9.33, 4.131, 5.094], [7.545, 5.655, 2.948], [3.754, 4.46, 6.83], [2.091, 7.854, 5.481], [4.933, 0.353, 3.449], [9.749, 1.623, 6.613], [10.382, 5.0, 10.661], [10.596, 0.579, 1.018], [6.222, 0.625, 0.995]], "Sn": [[3.664, 9.37, 5.172], [7.706, 5.342, 8.841], [3.109, 7.295, 2.049], [6.488, 10.533, 10.184], [10.867, 3.582, 3.771], [1.362, 1.467, 1.407], [9.763, 8.24, 7.326], [3.401, 4.105, 3.345], [10.469, 10.764, 9.965], [10.553, 7.112, 10.229], [0.555, 0.325, 5.654], [5.746, 4.381, 6.586], [8.458, 2.275, 5.146], [5.56, 1.356, 5.046], [6.314, 8.098, 7.4], [0.5, 8.541, 4.277], [3.359, 0.112, 8.054], [1.236, 4.528, 0.415]]}}, "run_times": ["melt and quench on the learned potential PET-MAD-S 1.6 (96 atoms): 4,404 s on 16 vCPUs (AMD EPYC).", "r²SCAN response to a field in our DFT code, 4 runs (96 to 104 atoms): 24 to 35 s each on one H100."]}